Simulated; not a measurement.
{"formula": "HfPdCu", "space_group": "P4/nmm", "property": "orbital make-up of the electronic states", "method": {"name": "r²SCAN, with Löwdin's projections of the states", "program": "our DFT code", "known_error": "In our tests on 61 crystals, our DFT code and VASP agreed within 0.05 eV on a centre and 1 point on a share nine times in ten, but another choice of orbitals often changes a share by 10 to 60% of itself, and typically moves a centre by 0.1 eV, or by 0.3 for an early metal's d and 0.7 for a metal's p."}, "notes": ["Our DFT code projects the states on free atoms' orbitals, made orthogonal by Löwdin's method, and our own script averages over energy, so counts and shares are approximate.", "A shell's centre is the mean energy of the middle 80% of its filled states, over all its element's atoms, and its marks are the means around their 10% and 90% points. Its count includes its share of the bonds, so a formally empty shell has one too.", "Energies are from the Fermi level, and states are counted down to −12 eV, or −17 for Hf 5d. A shell may have gaps between its marks, so its centre is a mean and needn't be a level. Weight in a distant band can pull a mark far out, and the centre too.", "Densities of states are of both spins, and are converged to about 5%, except beside narrow peaks and in dips. Those at the Fermi level are averaged over about 0.1 eV, so beside a steep edge they take in its tail.", "The rest of the states lies in shells that aren't named, such as most elements' outer s, or in no orbital, as between the atoms. Most metals' empty p shells aren't projected on, so their neighbours' counts and shares take in part of that weight.", "These states are calculated without spin–orbit coupling, which would split Hf 5d."], "structure": {"origin_choice": 2, "cell": {"a": 3.392, "c": 8.335}, "sites": [["Hf", "2c", 0.25, 0.25, 0.2481], ["Pd", "2c", 0.25, 0.25, 0.5968], ["Cu", "2c", 0.25, 0.25, 0.9269]], "relaxed_in": "r²SCAN", "starting_structure": "a calculated one from the Open Quantum Materials Database"}, "values": {"filled_shells": {"Hf 5d": {"electrons_per_atom": 3.1, "centre_eV": -2.84, "lower_mark_eV": -5.2, "upper_mark_eV": -0.5}, "Pd 4d": {"electrons_per_atom": 9.2, "centre_eV": -3.71, "lower_mark_eV": -5.1, "upper_mark_eV": -2.2}, "Cu 3d": {"electrons_per_atom": 9.7, "centre_eV": -3.5, "lower_mark_eV": -4.5, "upper_mark_eV": -2.6}}, "states_at_the_fermi_level_per_eV_per_atom": 0.32, "mean_states_per_eV_per_atom_in_ranges_from_the_fermi_level": {"−1.5 to 0 eV": 0.42, "−0.3 to 0 eV": 0.37, "0 to 0.3 eV": 0.29, "0 to 1.5 eV": 0.42}, "shares_at_the_fermi_level_percent": {"Hf 5d": 51, "Pd 4d": 10, "Cu 3d": 5, "the rest": 35}, "states_at_the_fermi_level_per_eV_per_atom_of_its_element": {"Hf 5d": 0.49, "Pd 4d": 0.096, "Cu 3d": 0.045}}, "ground_state": {"method": "r²SCAN", "program": "our DFT code", "energy_above_hull_meV_per_atom": 22, "magnetic_order": "none"}, "notes_on_the_results": {"notes": ["Within 1.5 eV of the Fermi level the density of states, per eV and atom and averaged over about 0.1 eV, is highest (0.94) at the upper end of that range. Within 1.5 eV of the Fermi level it is lowest (0.24) at +0.65 eV.", "The remaining notes are on the crystal's structure and ground state.", "The crystal lies 22 meV per atom above another structure of this formula, one from Alexandria in space group I4mm."]}, "run_times": {"this_property": ["Our DFT code, r²SCAN single point with density of states (6 atoms, 605 k-points, 2,888-point k-mesh for the density of states): 73 s on 4 vCPUs (Intel Xeon)."]}}